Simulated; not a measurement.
{"formula": "CsMnPuF6", "space_group": "P312", "property": "effective masses", "method": {"name": "r²SCAN+U without spin–orbit coupling or phonons, as the bare bands' conductivity masses, averaged over each edge's carriers at 300 K", "program": "The DFT code and BoltzTraP2 26.3.1"}, "notes": ["A carrier's mass is the harmonic mean over directions.", "The distance to the next band is the least at one k-point, among the states within 0.1 eV of the edge.", "The masses are averaged over magnetic domains.", "A density-of-states mass is that of one band with both spins which would hold as many carriers.", "The moments are held in their order, which a real crystal may have lost at 300 K. Another order, even of nearly the same energy, can halve or double a heavy mass.", "Values are capped at 50 mₑ. A heavier mass is only rough, and the interpolation's noise can make it far too light.", "These masses can depend strongly on the U, and with the same U two codes differed by a quarter in one of our tests. Real carriers in such a crystal may hop as small polarons, which are left out.", "In reality an actinide's 5f bands are much changed by spin–orbit coupling and by correlation, which are left out, so the figures for any edge that is made of them are only a rough guide.", "The remaining notes are on the crystal's structure and ground state.", "A partly filled 5f shell has several states in r²SCAN, and a calculation can end in one that is up to 0.1 eV per atom above the lowest, with another gap and another ranking of the magnetic orders.", "r²SCAN puts the filled 5f levels of plutonium too high and the empty ones too low, so the real gap may be much wider than r²SCAN's, as it was by 1.5 to 2 eV in our tests of three dioxides.", "With spin–orbit coupling a gap in r²SCAN+U is usually too narrow, so it needn't be nearer the real one than the gap without.", "r²SCAN+U can choose the wrong magnetic order, or give one to a crystal that really has none."], "caution": "Some of these results are doubtful; see the notes after them.", "structure": {"cell": {"a": 6.043, "c": 6.232}, "sites": [["Cs", "1a", 0, 0, 0], ["Mn", "1d", "1/3", "2/3", 0.5], ["Pu", "1f", "2/3", "1/3", 0.5], ["F", "6l", 0.0192, 0.3947, 0.6876]], "relaxed_in": "r²SCAN+U (U = 1.7 eV on Mn)", "starting_structure": "a calculated one from the Alexandria database"}, "values": {"electron_mass_mₑ": "over 50", "electron_masses_by_direction_mₑ": {"in the ab plane": "over 50", "along c": "over 50"}, "electron_density_of_states_mass_mₑ": 24, "effective_density_of_conduction_states_at_300_K_per_cm3": 2.9e+21, "conduction_bottom_at": "M", "distance_to_the_next_conduction_band_of_its_spin_eV": 0.12, "distance_to_the_conduction_bottom_of_the_other_spin_eV": 0.7, "hole_mass_mₑ": "over 50", "hole_masses_by_direction_mₑ": {"in the ab plane": "over 50", "along c": "over 50"}, "hole_density_of_states_mass_mₑ": 29, "effective_density_of_valence_states_at_300_K_per_cm3": 3.9e+21, "valence_top_at": "M", "distance_to_the_next_valence_band_of_its_spin_eV": 0.12, "distance_to_the_valence_top_of_the_other_spin_eV": 2.0}, "ground_state": {"method": "r²SCAN+U", "program": "dft", "energy_above_hull_meV_per_atom": 126, "magnetic_order": "ferrimagnetic"}, "notes_on_the_results": {"notes": ["Electrons, whose edge lies at M: 330 mₑ in the ab plane and 1900 along c, with a harmonic mean of 450. Their density-of-states mass, that of one band with both spins which would hold as many carriers as all their valleys do, is 23.7 mₑ. At the edge's own wavevector, the next band of its spin lies 0.18 eV higher. Among the states within 0.1 eV of the edge, that vertical distance falls to about 0.12 eV. The other spin's edge lies about 0.70 eV higher.", "The valence band comes within 0.02 eV of its top at M too.", "Holes, whose edge lies at M: 1600 mₑ in the ab plane and 640 along c, with a harmonic mean of 1100. Their band comes within 0.02 eV of that edge at M, where the gap counts as direct. Their density-of-states mass, that of one band with both spins which would hold as many carriers as all their valleys do, is 28.7 mₑ. At the edge's own wavevector, the next band of its spin lies 0.15 eV lower. Among the states within 0.1 eV of the edge, that vertical distance falls to about 0.12 eV. The other spin's edge lies about 2.00 eV lower.", "HSE06 puts the conduction bottom at Γ, so the electrons' masses may differ from these.", "HSE06 puts the valence top at Γ, so the holes' masses may differ from these.", "The gap of these bands, 1.27 eV, is well under HSE06's, 3.72, so their edges may be other states than the real ones, or have other shapes.", "The remaining notes are on the crystal's structure and ground state.", "The ground state's moments on plutonium are the spins alone, without the orbital moments that spin–orbit coupling brings. The real moments on plutonium, and their order, may be quite different, or they may vanish.", "A distortion to a lower symmetry shifts atoms by up to 0.04 Å, which is averaged out in the structure that is given."], "on_the_method": {"known_error": "We have no test on magnets or on bands as narrow as its electrons' and holes', whose masses depend strongly on the functional and the U, and whose real carriers often hop as small polarons."}}, "run_times": {"this_property": ["r²SCAN+U single point with band energies, 4 runs (9 atoms, 180 k-points, spin-polarised): from 49 s (bands at 40 k-points) to 2.3 min (bands at 320 k-points) on 16 vCPUs (Intel Xeon), summing to 5.8 min.", "BoltzTraP2, band interpolation and Boltzmann transport (9 atoms, 5 bands, 90 irreducible k-points): 4 s on 4 vCPUs (AMD EPYC).", "Together these used 94 vCPU-minutes."]}}